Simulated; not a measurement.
{"formula": "BaGa2Ge2O8", "space_group": "P2_1/c", "property": "relaxed structure and formation energy", "method": {"name": "r²SCAN", "program": "dft", "known_error": "On oxides and halides in our tests, it missed measured formation enthalpies by 0.07 eV per atom and volumes by 1% on average. Its competing phases and elements may have used any of our builds. Put on one zero, their energies agreed within 0.13 meV per atom in nine of ten, but about one magnetic run in fifty ended in another state."}, "notes": ["A learned potential took the relaxation's first steps, and DFT finished it. No distortion of lower symmetry was looked for, except any that an order of spins or orbitals brings, so the crystal may be unstable against one.", "The hull is built from a list of measured and predicted phases of these elements, in the same method. Most of those were relaxed by a learned potential and then loosely by DFT, which in a few left the potential's cell as it was.", "A label such as Ga1 counts that element's sites, in the structure's order.", "The formation energy is relative to bcc Ba, α-Ga, diamond Ge and O₂ molecules.", "The gap in r²SCAN is typically 20 to 30% too narrow, by our tests."], "values": {"formation_energy_eV_per_atom": -2.213, "energy_above_hull_meV_per_atom": 0, "cohesive_energy_eV_per_atom": 5.15, "band_gap_eV": 4.12, "gap_is_direct": true, "least_direct_gap_eV": 4.12, "density_g_per_cm3": 4.45, "volume_Å3_per_atom": 15.78, "magnetic_order": "none", "dimensions_of_bonding": 3, "is_polar": false, "nearest_neighbours_Å": {"Ge–O": 1.73, "Ga–O": 1.81, "Ba–O": 2.73}, "neighbours": {"Ba": "7 O at 2.73 to 2.82 Å [2 more O at 3.51 to 3.53 Å]", "Ga1 and Ga2": "4 O at 1.81 to 1.85 Å [GaO₄ tetrahedron, angles 100 to 117°]", "Ge1 and Ge2": "4 O at 1.73 to 1.76 Å [GeO₄ tetrahedron, angles 102 to 115°]", "O1, O2, O3, O4, O6, O7 and O8": "1 Ge at 1.74 to 1.76 Å, 1 Ga at 1.82 to 1.85 Å (Ge–O–Ga 122 to 130°) and 1 Ba at 2.73 to 2.82 Å", "O5": "1 Ge at 1.73 Å and 1 Ga at 1.81 Å (Ge–O–Ga 131°)"}, "shortest_distances_of_other_pairs_Å": {"Ga–Ge": 3.15, "Ba–Ge": 3.56, "Ba–Ga": 3.58}, "lowest_mixture_of_other_formulas": [{"formula": "BaGe4O9", "space_group": "P321", "share_of_atoms": 0.489, "formation_energy_eV_per_atom": -2.097, "structure_is_from": "the Materials Project"}, {"formula": "Ba3Ga10GeO20", "space_group": "C2/m", "share_of_atoms": 0.475, "formation_energy_eV_per_atom": -2.319, "structure_is_by_analogy": true}, {"formula": "Ga2O3", "space_group": "C2/m", "share_of_atoms": 0.035, "formation_energy_eV_per_atom": -2.087, "structure_is_from": "the Materials Project"}], "energy_above_that_mixture_meV_per_atom": -11}, "measured": ["Measured at an unlisted temperature: a = 8.770 Å, b = 9.903 Å, c = 9.349 Å and β = 90.36° (Calleri and Gazzoni, Acta Crystallographica B 32, 1196, 1976; COD 2106905). The relaxed volume is 1.0% larger. In the measured cell, the relaxed fractional coordinates put every atom within 0.05 Å of its measured place.", "Measured: volume 15.61 Å³/atom (diffraction)."], "structure": {"cell": {"a": 8.794, "b": 9.954, "c": 9.372, "beta": 90.32}, "sites": [["Ba", "4e", 0.2499, 0.0879, 0.1087], ["Ga", "4e", 0.0712, 0.6919, 0.0615], ["Ga", "4e", 0.4328, 0.0798, 0.7288], ["Ge", "4e", 0.0628, 0.0835, 0.7355], ["Ge", "4e", 0.4386, 0.6961, 0.065], ["O", "4e", 0.006, 0.0771, 0.3027], ["O", "4e", 0.0587, 0.6336, 0.6257], ["O", "4e", 0.0629, 0.1916, 0.5898], ["O", "4e", 0.2447, 0.0879, 0.8137], ["O", "4e", 0.2609, 0.6433, 0.0065], ["O", "4e", 0.4297, 0.1906, 0.5746], ["O", "4e", 0.4411, 0.6363, 0.624], ["O", "4e", 0.4928, 0.0896, 0.2992]], "relaxed_in": "r²SCAN", "before_relaxation": {"source": "a measured one from the Crystallography Open Database", "space_group": "P2_1/c", "cell": {"a": 8.77, "b": 9.903, "c": 9.349, "beta": 90.36}, "sites": [["Ba", "4e", 0.2498, 0.0882, 0.1088], ["Ga", "4e", 0.07, 0.6933, 0.0609], ["Ga", "4e", 0.433, 0.0795, 0.7306], ["Ge", "4e", 0.0633, 0.0821, 0.7352], ["Ge", "4e", 0.4376, 0.6963, 0.0633], ["O", "4e", 0.0068, 0.0789, 0.3026], ["O", "4e", 0.058, 0.6343, 0.6239], ["O", "4e", 0.0625, 0.1928, 0.589], ["O", "4e", 0.2442, 0.0867, 0.8146], ["O", "4e", 0.2581, 0.6471, 0.0056], ["O", "4e", 0.4311, 0.1907, 0.5769], ["O", "4e", 0.442, 0.6352, 0.6218], ["O", "4e", 0.4938, 0.0883, 0.301]]}}, "notes_on_the_results": {"notes": ["Through its 7 O, Ba shares edges with 1 Ga and 1 Ge, and corners with 5 Ga and 5 Ge. Through its 4 O, Ga1 shares corners with 3 Ba and 4 Ge. Through its 4 O, Ga2 shares an edge with 1 Ba, and corners with 2 Ba and 4 Ge. Through its 4 O, Ge1 shares an edge with 1 Ba, and corners with 2 Ba and 4 Ga. Through its 4 O, Ge2 shares corners with 3 Ba and 4 Ga.", "An estimate puts this formula's other structure higher. It rests on a stored DFT result in the DFT code's r²SCAN+rVV10, shifted by a fit to the scale of the DFT code's r²SCAN. Only the shift depends on a structure that a learned potential relaxed. The nearest is in space group C2/c, and is estimated to lie about 25 meV per atom higher.", "The relaxed crystal is itself among the listed phases, one from the Materials Project, and the Materials Project or the COD lists a sample in its space group.", "No moments survive from a start with parallel spins.", "The band gap is direct, at Γ."]}, "run_times": {"relaxation_and_ground_state": ["The learned potential PET-MAD, first guess at the structure, which DFT may not use (52 atoms): 20 s on 4 vCPUs (AMD EPYC).", "r²SCAN single point, 2 runs (52 atoms): 20 s (54 k-points) and 44 s (16 k-points, spin-polarised) on 16 vCPUs.", "r²SCAN relaxation (52 atoms, 16 k-points, 5 steps): 51 s on 16 vCPUs (Intel Xeon).", "r²SCAN single point with band energies, 2 runs (52 atoms, 16 k-points): 23 s (bands at 5 k-points) and 2.5 min (bands at 59 k-points) on 16 vCPUs (Intel Xeon).", "Together these used 79 vCPU-minutes."]}}